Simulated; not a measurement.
{"formula": "Ba6Pd2P", "space_group": "Pnnm", "property": "orbital make-up of the electronic states", "method": {"name": "r²SCAN, with Löwdin's projections of the states", "program": "our DFT code", "known_error": "In our tests on 61 crystals, our DFT code and VASP agreed within 0.05 eV on a centre and 1 point on a share nine times in ten, but another choice of orbitals often changes a share by 10 to 60% of itself, and typically moves a centre by 0.1 eV, or by 0.3 for an early metal's d and 0.7 for a metal's p."}, "notes": ["Our DFT code projects the states on free atoms' orbitals, made orthogonal by Löwdin's method, and our own script averages over energy, so counts and shares are approximate.", "A shell's centre is the mean energy of the middle 80% of its filled states, over all its element's atoms, and its marks are the means around their 10% and 90% points. Its count includes its share of the bonds, so a formally empty shell has one too.", "Energies are from the Fermi level, and states are counted down to −12 eV, or −17 for Ba 5p and P 3p. A shell may have gaps between its marks, so its centre is a mean and needn't be a level. Weight in a distant band can pull a mark far out, and the centre too.", "Densities of states are of both spins, and are converged to about 5%, except beside narrow peaks and in dips. Those at the Fermi level are averaged over about 0.1 eV, so beside a steep edge they take in its tail.", "The rest of the states lies in shells that aren't named, such as most elements' outer s, or in no orbital, as between the atoms. Most metals' empty p shells aren't projected on, so their neighbours' counts and shares take in part of that weight.", "The empty d shell of Ba is projected on for the shares, and not for the counts.", "The d shell of Ba is wide enough to take in part of the neighbours' states, so its weight at the Fermi level can be too high.", "These states are calculated without spin–orbit coupling, which would split Ba 5p."], "caution": "The crystal's structure or ground state is in some doubt; see the notes after the results.", "values": {"filled_shells": {"Ba 5p": {"electrons_per_atom": 6.0, "centre_eV": -14.42, "lower_mark_eV": -14.6, "upper_mark_eV": -14.2}, "Pd 4d": {"electrons_per_atom": 9.7, "centre_eV": -2.92, "lower_mark_eV": -3.0, "upper_mark_eV": -2.8}, "P 3p": {"electrons_per_atom": 5.0, "centre_eV": -2.07, "lower_mark_eV": -2.7, "upper_mark_eV": -1.3}}, "states_at_the_fermi_level_per_eV_per_atom": 0.53, "mean_states_per_eV_per_atom_in_ranges_from_the_fermi_level": {"−1.5 to 0 eV": 0.37, "−0.3 to 0 eV": 0.45, "0 to 0.3 eV": 0.99, "0 to 1.5 eV": 1.31}, "shares_at_the_fermi_level_percent": {"Ba 5d": 66, "P 3p": 5, "Pd 4d": 1, "the rest": 28}, "states_at_the_fermi_level_per_eV_per_atom_of_its_element": {"Ba 5d": 0.52, "Pd 4d": 0.026, "P 3p": 0.24}}, "structure": {"cell": {"a": 7.67, "b": 8.067, "c": 13.487}, "sites": [["Ba", "4g", 0.2199, 0.1671, 0], ["Ba", "8h", 0.2383, 0.6735, 0.1629], ["Pd", "4e", 0, 0, 0.1783], ["P", "2c", 0, 0.5, 0]], "relaxed_in": "r²SCAN", "starting_structure": "a calculated one from the Alexandria database"}, "ground_state": {"method": "r²SCAN", "program": "our DFT code", "energy_above_hull_meV_per_atom": 54, "magnetic_order": "ferromagnetic", "kind_of_order_is_decided_in_this_method": false}, "notes_on_the_results": {"notes": ["Within 1.5 eV of the Fermi level the density of states, per eV and atom and averaged over about 0.1 eV, is highest (1.73) at +1.15 eV. Unaveraged, it is under 0.002, as in a gap or a very light band, from about −1.41 to −1.21 eV.", "The remaining notes are on the crystal's structure and ground state.", "The magnetic order is undecided, since a rougher run with opposed spins, which are slight within the atomic spheres, ended near or below parallel spins and wasn't followed up. DFT often gives a metal weak moments that the real one lacks, so this one's may not be real."]}, "run_times": {"this_property": ["Our DFT code, r²SCAN single point with density of states, 2 runs (18 atoms, 75 k-points, 360-point k-mesh for the density of states, spin-polarised): 10 to 11 min each on 16 vCPUs (AMD EPYC).", "Of these, the runs added for the analysis of the shells (methods run: r²SCAN) used 2.8 vCPU-hours.", "Of these, the runs added for the analysis of the Fermi level (methods run: r²SCAN) used 2.8 vCPU-hours.", "A calculation may also rest on runs that weren't added for it."]}}